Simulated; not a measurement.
{"formula": "CaNiIn4", "space_group": "Cmcm", "property": "optical response and colour of a metal", "method": {"name": "r²SCAN", "program": "dft", "known_error": "In our tests on 21 metals, its reflectance near 633 nm missed the measured one by 4 percentage points in the median, but by 19 to 28 in copper, TiN and AuAl₂, and in an earlier test by 38 in VN."}, "notes": ["The spectrum is that of independent particles, without local fields or spin–orbit coupling. The free electrons' damping isn't calculated, but taken as 0.1 eV. The transitions between bands are smeared by 0.1 eV, and their lifetimes, which would smooth peaks and dips, are left out.", "A reflectance is a flat surface's at normal incidence, and the colour is that of its mirror reflection in daylight. They and ε are means over polarisations. The film is free-standing and has that mean ε, and the sunlight is AM1.5G. The sphere is far smaller than the wavelength, and a value for a range is a mean over photon energy.", "The lowest plasmon is taken as the first energy at which ε₁ rises through zero with an ε₂ under 2, or under 5 if that zero is sharp. The strongest peak of energy loss can lie far higher. Over 8 eV ε₁ often grazes zero, so the plasmon can be many eV wide, and another zero could have counted. Its energy hasn't been tested against measurement."], "values": {"unscreened_plasma_energy_of_free_electrons_eV": 5.12, "least_unscreened_plasma_energy_over_polarisations_eV": 4.23, "polarisation_of_plasmon_and_onset": "along a", "lowest_plasmon_eV": 11.77, "interband_onset_eV": null, "reflectance_percent": {"450 nm": 62, "550 nm": 64, "633 nm": 66, "650 nm": 67}, "permittivity_at_633_nm": {"ε1": -11, "ε2": 23}, "interband_ε2": {"0.5 eV": 79, "0.75 eV": 46, "1 eV": 37, "1.25 eV": 35, "1.5 eV": 35, "2 eV": 22, "3 eV": 14, "5 eV": 5.4}, "plasmonic_quality_−ε1/ε2_at_633_nm": 0.49, "colour_CIELAB": {"L*": 84, "a*": 1, "b*": 2, "C*": 2}, "sunlight_absorbed_by_an_opaque_piece_percent": 32, "daylight_through_a_10_nm_film_percent": 21, "width_of_hyperbolic_range_eV": 0.0, "absorption_of_a_small_sphere_in_water_um2_per_um3": {"400 to 700 nm": 14, "700 to 1350 nm": 3.8}, "mean_interband_ε2_from_800_to_2500_nm": 43}, "structure": {"cell": {"a": 4.402, "b": 16.668, "c": 7.317}, "sites": [["Ca", "4c", 0, 0.3755, 0.25], ["Ni", "4c", 0, 0.7264, 0.25], ["In", "4a", 0, 0, 0], ["In", "4c", 0, 0.5728, 0.25], ["In", "8f", 0, 0.188, 0.0484]], "relaxed_in": "r²SCAN", "starting_structure": "a measured one from the Crystallography Open Database"}, "ground_state": {"method": "r²SCAN", "program": "dft", "energy_above_hull_meV_per_atom": 14, "magnetic_order": "none"}, "notes_on_the_results": {"notes": ["The free electrons' plasma energy is 5.12 eV (6.0 along a, 4.2 along b and 5.0 along c). The plasmon is given for light polarised along a, where the crystal conducts best. With the transitions between bands, the lowest plasmon lies at 11.77 eV, where that polarisation's ε₁ rises through zero and ε₂, with the free electrons' part, is 0.31.", "For light polarised along a, the ε₂ of the transitions between bands is already over 1 at 0.3 eV, the lowest energy that is looked at, so no onset is given. A clear window, in which it stays under 1 just above the plasmon, is looked for only where the plasmon lies under 5 eV.", "At 633 nm, depending on the polarisation, it reflects 63% along a, 68% along b and 68% along c, a contrast of 5 points.", "The absorption of a small sphere of it in water has no strong, clear peak between 0.5 and 5 eV, but rises to 98 μm² per μm³ by 5 eV. The sphere's plasmon needs ε₁ near −3.5 and a small ε₂.", "From 1.21 eV to 1.43 eV, ε₁ is negative for one polarisation and positive for another. But to count as hyperbolic it has to be larger in size than ε₂ in both, and no such range is 0.05 eV wide. Within that stretch it comes nearest at 1.32 eV, where ε is −20 + 27i along a, 3.3 + 40i along b and −10 + 39i along c."]}, "run_times": {"this_property": ["r²SCAN single point with independent-particle optics (12 atoms, 240 k-points, 96 empty bands): 40 min on 4 vCPUs (AMD EPYC)."]}}